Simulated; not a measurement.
{"material": "amorphous Si₆₅Ge₁₅B₁₁La₉ oxide", "nominal_atomic_percent": {"B": 3.79, "Ge": 5.17, "La": 3.1, "O": 65.52, "Si": 22.41}, "how_its_cells_were_made": "The learned potential PET-MAD-S 1.6 cooled 6 melts of about 100 atoms (starting temperature 3700 to 4500 K) at 100 to 120 K/ps, with its pressure corrected to DFT's, to 45% of their starting temperature, and then to 300 K in a few ps. VASP, in r²SCAN+rVV10 without spin, then relaxed each glass's atoms and volume at 0 K. Springs kept the hot anions from pairing. So fast a quench leaves more disorder than a real glass has, and the composition may really crystallise or unmix.", "cell": "Number 4 of 6. One cell's values scatter about the glass's.", "atoms_in_the_cell": {"B": 4, "Ge": 5, "La": 4, "O": 66, "Si": 22}, "structure": {"method": "A learned potential's quench, last relaxed in r²SCAN+rVV10 by our DFT code.", "cubic_cell_side_angstrom": 11.35, "positions_angstrom": {"B": [[0.75, 3.13, 5.97], [1.01, 4.38, 9.21], [0.47, 6.68, 8.12], [9.16, 0.72, 3.79]], "Ge": [[0.83, 1.08, 7.82], [0.63, 0.0, 10.71], [6.28, 6.55, 2.88], [5.13, 10.44, 0.86], [9.53, 0.06, 6.63]], "La": [[3.89, 2.52, 10.63], [0.85, 0.54, 3.89], [3.39, 4.11, 7.32], [3.56, 10.44, 7.11]], "O": [[7.8, 6.4, 3.74], [1.48, 1.01, 9.52], [2.97, 1.75, 3.48], [10.06, 3.17, 0.8], [7.68, 4.0, 7.59], [7.2, 5.6, 9.63], [8.1, 10.06, 9.63], [1.44, 8.92, 2.42], [0.17, 9.88, 9.93], [7.29, 3.34, 5.12], [7.88, 1.08, 3.91], [8.17, 1.36, 0.55], [4.17, 0.21, 5.2], [7.97, 10.65, 7.02], [6.54, 1.58, 9.67], [3.13, 3.21, 1.18], [8.18, 7.68, 10.75], [4.11, 1.43, 8.37], [5.98, 6.0, 7.36], [7.55, 3.33, 2.53], [4.62, 7.95, 6.43], [1.6, 0.14, 6.59], [8.31, 9.65, 1.03], [6.59, 8.51, 8.15], [0.21, 2.28, 5.13], [10.33, 9.72, 6.79], [7.75, 5.45, 0.87], [5.81, 10.89, 8.31], [4.61, 0.56, 0.2], [5.49, 2.05, 3.65], [5.06, 6.99, 4.01], [9.86, 0.06, 4.78], [3.79, 9.45, 1.43], [1.14, 2.77, 7.28], [0.49, 7.4, 9.27], [2.43, 9.15, 8.64], [11.34, 3.67, 9.83], [0.88, 2.14, 2.28], [1.14, 6.6, 3.87], [0.71, 5.34, 8.21], [5.24, 4.0, 8.81], [9.87, 0.97, 2.6], [6.51, 7.92, 1.87], [0.45, 9.0, 4.8], [5.64, 5.09, 2.17], [10.58, 0.71, 0.05], [9.69, 7.59, 5.22], [6.39, 3.29, 0.19], [3.12, 5.92, 5.38], [2.3, 4.07, 9.44], [3.92, 2.88, 5.62], [6.05, 9.45, 11.05], [6.17, 10.49, 2.3], [2.92, 8.43, 4.57], [1.66, 10.91, 0.73], [8.93, 1.8, 6.51], [1.93, 8.42, 11.18], [9.69, 5.46, 10.61], [8.66, 3.1, 10.03], [1.11, 4.45, 5.68], [0.26, 7.29, 6.9], [7.16, 7.85, 5.78], [10.52, 0.64, 8.01], [8.09, 9.06, 3.65], [6.36, 1.82, 7.02], [2.25, 4.31, 3.31]], "Si": [[6.83, 4.25, 1.44], [9.98, 3.86, 10.66], [1.47, 8.19, 3.86], [7.66, 9.2, 10.95], [6.55, 4.84, 8.39], [7.29, 9.32, 2.27], [8.21, 6.09, 10.79], [7.47, 2.28, 10.77], [1.31, 8.72, 9.69], [3.95, 7.31, 5.08], [2.28, 2.89, 2.47], [9.72, 1.59, 1.08], [8.23, 7.73, 4.59], [5.69, 1.19, 8.33], [7.64, 2.72, 6.59], [6.15, 7.55, 6.96], [7.03, 2.45, 3.8], [7.21, 10.03, 8.27], [1.85, 5.27, 4.49], [10.83, 8.44, 6.02], [2.23, 9.41, 1.06], [4.2, 1.68, 4.58]]}}, "density": {"method": "The volume that VASP's r²SCAN+rVV10 gave after the learned potential's quench.", "known_error": "It was 4% from the measured density (root mean square) in 45 oxide glasses and dense films.", "g_per_cm3": 2.99}, "thermal_conductivity": {"method": "Calculated by the harmonic theory of Allen and Feldman, in r²SCAN+rVV10 without spin, by our plane-wave PAW DFT code. That relaxed the cell's atoms again at its volume, to 0.003 eV/Å, and found its force constants by perturbation theory, at 500 eV and Γ. They were interpolated to 4×4×4 wavevectors, with the long-ranged forces of the Born charges. A mode's diffusivity sums its couplings to the others by the heat flux, and we gave that sum's delta function a Gaussian's standard deviation of 1.4 meV, which is four spacings of the lower half of the modes. The modes have Bose–Einstein statistics, and the structure is frozen at every temperature. Anharmonicity, the long free paths of sound waves, any electrons' heat and a film's interfaces are left out.", "known_error": "It usually reads low, and it failed its check on films. For about 55 bulk oxide glasses at room temperature, it gave a median 0.8 of the measured value, and 0.65 to 1.1 for eight in ten. About a quarter of those were measured as diffusivities, which we multiplied by our own heat capacities. For 19 oxide and nitride films the median was 0.8 too, but that range was 0.5 to 1.6, and it predicted the changes between one laboratory's films no better than assuming none. In–Zn and In–Ga–Zn oxides read 0.45 to 0.75, and no oxide of Hf or Zr could be checked. Other temperatures are nearly unchecked, and the cold values can be much lower still, as Si₃N₄'s was at 100 K.", "at_300_k_w_per_m_k": 0.67, "along_x_y_and_z_at_300_k_w_per_m_k": [0.579, 0.662, 0.769], "by_temperature_w_per_m_k": {"100 K": 0.365, "150 K": 0.485, "200 K": 0.566, "250 K": 0.625, "300 K": 0.67, "400 K": 0.734, "500 K": 0.775, "600 K": 0.802}}, "dielectric_response": {"method": "Perturbation theory in r²SCAN+rVV10 by our DFT code, on a shifted 2×2×2 mesh, with the ions' part from the harmonic modes at Γ. One soft mode can dominate that part in a cell.", "known_error": "These weren't themselves checked against measurements. In 356 oxide cells both constants were a median 2% above those of a method in VASP, whose static constant erred by about 25% against measured oxides. That one was 1.6 to 1.8 times too high for five of nine films with much La or Zr, and only 0.4 to 0.6 of the four highest measured constants, those of Nb₂O₅, SrTa₂O₆, LaLuO₃ and a bismuth borate.", "electronic_dielectric_constant": 2.46, "static_dielectric_constant": 6.36, "mean_born_charges_e": {"B": 2.37, "Ge": 3.29, "La": 3.75, "O": -1.71, "Si": 3.27}}, "run_times": ["r²SCAN+rVV10 relaxation, perturbation theory with a field and Allen–Feldman sums in our DFT code (101 atoms): 517 s on 16 vCPUs (AMD EPYC)."]}